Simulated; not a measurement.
{"material": "Nb(110) on V₂C(110) (ζ-Fe₂N structure)", "family": "metal films on conducting carbides and nitrides", "design": {"metal": "Nb(110)", "substrate": "V2C(110)"}, "interface": "Nb(110) on V₂C(110) (ζ-Fe₂N structure)", "metal_structure": "bcc", "model": "A clean film on a clean face, at 0 K. It is strained to a common cell with at least six of its atoms to a layer, and never to a smaller one or a multiple of that, even where the two lattices match, so it usually meets the face at many different sites. The work of adhesion is the work to part them, or twice the metal's surface energy if that is less. The contact angle follows from it by the Young–Dupré equation.", "method": "r²SCAN+rVV10 with PAW at 450 eV, in the DFT code. The learned potential PET-MAD searched for the face's reconstruction and the film's placing, and DFT relaxed the lowest that it found, with the ceramic's lower half held and the film's outer layers rigid. There is no dipole correction. Each material's crystal and surface energy, and an insulator's band edges, were calculated once beforehand, and aren't among this design's timed runs.", "check_against_measurements": {"summary": "The work of adhesion was compared with published wetting, mostly read at second hand (Samsonov 1980, Xiao 1996, Nicholas 1998, Frage 2002, and others). Nearly all is of liquid drops, whose works were divided by 0.78, the median ratio of the liquids' measured tensions to the calculated surface energies. Only six pairs on these crystals were scored, too few for a verdict. Changes between Ag, Cu, Co and Ni on TiN were 0.89 J/m² off, against 1.68 for predicting none. The one change of substrate was 2.7 J/m² off, against a single doubtful angle for Co on ZrN, so the least change is supported only for a change of metal. On TiN and TiC, Ag, Cu, Co and Sn came out 0.5 to 1.2 J/m² too high. Pairs that reacted in the laboratory or were disputed were left out, though some are allowed here, such as Co on TiC. The angle was not scored, and the height is unchecked. Those six are all on the rock salt structure. Two that were found later, Cu on Mo₂C and Ag on Ti₂SnC, were missed by 0.1 and 0.2 J/m². The second was calculated to wet fully, so its value is just twice silver's surface energy. The other structures are unchecked, as are films of Sb, Bi and compounds.", "properties": {"work of adhesion": {"bar": "missed, with an error in a change of 1.30 J/m² where at most 0.45 was allowed, on 4 independent changes where 8 were needed", "least_change_taken_as_resolved": "1.5 J/m²"}}}, "caution": "Some of these results are doubtful; see the notes after them.", "work_of_adhesion_J_per_m2": 4.62, "work_to_part_J_per_m2": 4.62, "work_to_part_before_sides_relax_J_per_m2": 6.01, "work_to_part_by_PET_MAD_J_per_m2": 3.98, "given_back_as_sides_relax_J_per_m2": {"film": 1.08, "ceramic": 0.32}, "contact_angle_degrees": 30, "metal_surface_energy_J_per_m2": 2.48, "ceramic_surface_energy_mean_of_both_faces_J_per_m2": 3.64, "first_layer_above_highest_ceramic_atom_angstrom": 1.59, "first_layer_to_nearest_ceramic_atom": {"Nb–V": {"least_angstrom": 2.4, "mean_angstrom": 2.59, "film_atoms": 9, "film_atoms_near_the_least": 7, "near_means_within_angstrom": 0.35}, "Nb–C": {"least_angstrom": 2.21, "mean_angstrom": 2.91, "film_atoms": 9, "film_atoms_near_the_least": 4, "near_means_within_angstrom": 0.35}}, "in_the_top_angstrom_of_a_cell_of_the_bare_face": "4 V and 2 C", "area_angstrom2": 72.8, "film_principal_strains": [0.0422, 0.0103], "angle_as_laid_between_film_shortest_in_plane_bond_and_face_shortest_repeat_degrees": 16.3, "k_mesh": [3, 3, 1], "crystals": ["V₂C is indexed in Pbcn, with a = 4.503 Å, b = 5.727 Å, c = 4.994 Å, as DFT relaxed it. It started from the Crystallography Open Database's entry 1533881, which PET-MAD relaxed first."], "structure_relaxed_by_PET_MAD": {"cell_angstrom": [[-7.286, 4.994, 0.0], [-7.286, -4.994, 0.0], [0.0, 0.0, 29.215]], "elements": ["V", "V", "V", "V", "V", "V", "V", "V", "C", "C", "C", "C", "C", "C", "C", "C", "V", "V", "V", "V", "V", "V", "V", "V", "V", "V", "V", "V", "V", "V", "V", "V", "C", "C", "C", "C", "C", "C", "C", "C", "V", "V", "V", "V", "V", "V", "V", "V", "V", "V", "V", "V", "V", "V", "V", "V", "C", "C", "C", "C", "C", "C", "C", "C", "V", "V", "V", "V", "V", "V", "V", "V", "Nb", "Nb", "Nb", "Nb", "Nb", "Nb", "Nb", "Nb", "Nb", "Nb", "Nb", "Nb", "Nb", "Nb", "Nb", "Nb", "Nb", "Nb", "Nb", "Nb", "Nb", "Nb", "Nb", "Nb", "Nb", "Nb", "Nb", "Nb", "Nb", "Nb", "Nb", "Nb", "Nb", "Nb", "Nb", "Nb"], "positions_angstrom": [[-3.346, 2.138, 5.5], [-10.632, 2.138, 5.5], [-6.988, 0.359, 5.5], [-6.988, -4.635, 5.5], [-11.749, -0.462, 6.363], [-4.463, -0.462, 6.363], [-8.106, -2.035, 6.362], [-8.106, 2.958, 6.362], [-6.268, 3.677, 5.989], [-6.268, -1.317, 5.989], [-9.911, -1.181, 5.989], [-2.626, -1.181, 5.989], [-7.427, -3.745, 7.144], [-7.427, 1.249, 7.144], [-3.784, 1.248, 7.144], [-11.07, 1.248, 7.144], [-1.968, 0.386, 7.074], [-9.254, 0.386, 7.074], [-5.611, 2.11, 7.074], [-5.611, -2.884, 7.074], [-10.301, -2.076, 7.968], [-10.301, 2.918, 7.968], [-13.944, -0.422, 7.967], [-6.658, -0.422, 7.967], [-7.798, -2.879, 8.883], [-7.798, 2.115, 8.883], [-4.155, 0.382, 8.883], [-11.441, 0.382, 8.883], [-8.856, -0.379, 9.702], [-1.57, -0.379, 9.702], [-5.213, 2.876, 9.702], [-5.213, -2.118, 9.702], [-7.048, 3.746, 9.756], [-7.048, -1.248, 9.756], [-10.691, -1.248, 9.756], [-3.406, -1.248, 9.756], [-8.2, -3.754, 10.664], [-8.2, 1.244, 10.663], [-4.558, 1.263, 10.648], [-11.848, 1.256, 10.665], [-6.388, 0.376, 10.692], [-13.672, 0.378, 10.694], [-10.023, -2.87, 10.695], [-10.026, 2.115, 10.696], [-11.083, -0.373, 11.531], [-3.805, -0.367, 11.496], [-7.447, -2.125, 11.549], [-7.436, 2.884, 11.527], [-5.007, 2.157, 12.412], [-5.048, -2.912, 12.456], [-1.349, 0.404, 12.461], [-8.619, 0.355, 12.442], [-13.331, -0.373, 13.485], [-6.094, -0.376, 13.272], [-9.69, -2.113, 13.373], [-9.703, 2.877, 13.278], [-11.512, -1.198, 13.29], [-4.276, -1.248, 13.188], [-7.872, -1.321, 13.352], [-7.872, 3.763, 13.281], [-5.41, 1.264, 14.196], [-12.651, 1.284, 14.334], [-9.112, -3.772, 14.304], [-8.989, 1.257, 14.227], [-3.645, 0.39, 14.132], [-10.809, 0.443, 14.218], [-7.2, 2.144, 14.195], [-7.268, -2.976, 14.418], [-8.192, -0.366, 15.071], [-1.341, -0.579, 15.01], [-4.568, 2.893, 15.004], [-4.609, -1.983, 14.952], [-15.174, 0.211, 17.178], [-13.38, -1.718, 16.804], [-12.3, 0.963, 16.553], [-9.909, -3.285, 16.374], [-10.003, -0.666, 16.819], [-16.37, -3.015, 16.352], [-6.968, -1.953, 16.892], [-13.121, -4.392, 16.291], [-18.211, -1.029, 16.965], [-16.958, -0.462, 19.188], [-14.597, -2.24, 19.078], [-13.67, 0.674, 19.188], [-12.034, -3.778, 19.0], [-11.359, -1.062, 19.093], [-10.505, 1.653, 19.02], [-8.835, -2.596, 19.112], [-8.044, 0.078, 18.937], [-5.547, -1.525, 19.117], [-15.337, 0.089, 21.384], [-12.909, -1.576, 21.384], [-12.099, 1.198, 21.384], [-10.48, -3.241, 21.384], [-9.671, -0.466, 21.384], [-16.147, -2.686, 21.384], [-7.242, -2.131, 21.384], [-13.718, -4.35, 21.384], [-18.575, -1.021, 21.384], [-16.956, -0.466, 23.715], [-14.528, -2.131, 23.715], [-13.718, 0.644, 23.715], [-12.099, -3.796, 23.715], [-11.29, -1.021, 23.715], [-10.48, 1.753, 23.715], [-8.861, -2.686, 23.715], [-8.052, 0.089, 23.715], [-5.623, -1.576, 23.715]]}, "structure_relaxed_by_DFT": {"cell_angstrom": [[-7.286, 4.994, 0.0], [-7.286, -4.994, 0.0], [0.0, 0.0, 29.215]], "elements": ["V", "V", "V", "V", "V", "V", "V", "V", "C", "C", "C", "C", "C", "C", "C", "C", "V", "V", "V", "V", "V", "V", "V", "V", "V", "V", "V", "V", "V", "V", "V", "V", "C", "C", "C", "C", "C", "C", "C", "C", "V", "V", "V", "V", "V", "V", "V", "V", "V", "V", "V", "V", "V", "V", "V", "V", "C", "C", "C", "C", "C", "C", "C", "C", "V", "V", "V", "V", "V", "V", "V", "V", "Nb", "Nb", "Nb", "Nb", "Nb", "Nb", "Nb", "Nb", "Nb", "Nb", "Nb", "Nb", "Nb", "Nb", "Nb", "Nb", "Nb", "Nb", "Nb", "Nb", "Nb", "Nb", "Nb", "Nb", "Nb", "Nb", "Nb", "Nb", "Nb", "Nb", "Nb", "Nb", "Nb", "Nb", "Nb", "Nb"], "positions_angstrom": [[-3.346, 2.138, 5.5], [-10.632, 2.138, 5.5], [-6.988, 0.359, 5.5], [-6.988, -4.635, 5.5], [-11.749, -0.462, 6.363], [-4.463, -0.462, 6.363], [-8.106, -2.035, 6.362], [-8.106, 2.958, 6.362], [-6.268, 3.677, 5.989], [-6.268, -1.317, 5.989], [-9.911, -1.181, 5.989], [-2.626, -1.181, 5.989], [-7.427, -3.745, 7.144], [-7.427, 1.249, 7.144], [-3.784, 1.248, 7.144], [-11.07, 1.248, 7.144], [-1.968, 0.386, 7.074], [-9.254, 0.386, 7.074], [-5.611, 2.11, 7.074], [-5.611, -2.884, 7.074], [-10.301, -2.076, 7.968], [-10.301, 2.918, 7.968], [-13.944, -0.422, 7.967], [-6.658, -0.422, 7.967], [-7.798, -2.879, 8.883], [-7.798, 2.115, 8.883], [-4.155, 0.382, 8.883], [-11.441, 0.382, 8.883], [-8.856, -0.379, 9.702], [-1.57, -0.379, 9.702], [-5.213, 2.876, 9.702], [-5.213, -2.118, 9.702], [-7.048, 3.746, 9.756], [-7.048, -1.248, 9.756], [-10.691, -1.248, 9.756], [-3.406, -1.248, 9.756], [-8.189, -3.757, 10.664], [-8.192, 1.24, 10.655], [-4.547, 1.265, 10.644], [-11.841, 1.263, 10.662], [-6.376, 0.38, 10.694], [-13.661, 0.377, 10.706], [-10.011, -2.868, 10.713], [-10.017, 2.111, 10.693], [-11.072, -0.364, 11.528], [-3.783, -0.36, 11.494], [-7.425, -2.129, 11.542], [-7.423, 2.873, 11.516], [-5.02, 2.148, 12.399], [-5.061, -2.915, 12.452], [-1.366, 0.41, 12.456], [-8.638, 0.343, 12.422], [-13.332, -0.368, 13.451], [-6.091, -0.382, 13.238], [-9.705, -2.122, 13.328], [-9.7, 2.881, 13.228], [-11.531, -1.204, 13.275], [-4.274, -1.248, 13.178], [-7.887, -1.324, 13.333], [-7.878, 3.772, 13.255], [-5.408, 1.258, 14.17], [-12.669, 1.289, 14.305], [-9.101, -3.776, 14.286], [-8.993, 1.258, 14.186], [-3.638, 0.4, 14.117], [-10.818, 0.446, 14.176], [-7.196, 2.152, 14.17], [-7.28, -2.952, 14.409], [-8.202, -0.365, 15.05], [-1.362, -0.607, 15.0], [-4.587, 2.895, 15.007], [-4.599, -1.986, 14.955], [-15.176, 0.281, 17.152], [-13.484, -1.714, 16.741], [-12.343, 0.932, 16.476], [-9.927, -3.276, 16.319], [-10.023, -0.65, 16.764], [-16.405, -3.029, 16.278], [-6.974, -1.907, 16.855], [-13.108, -4.394, 16.243], [-18.189, -1.015, 16.944], [-16.978, -0.444, 19.121], [-14.612, -2.243, 19.018], [-13.634, 0.674, 19.103], [-12.042, -3.766, 18.916], [-11.361, -1.052, 19.019], [-10.518, 1.65, 18.94], [-8.842, -2.568, 19.048], [-8.054, 0.105, 18.829], [-5.541, -1.498, 19.037], [-15.344, 0.103, 21.261], [-12.916, -1.562, 21.261], [-12.106, 1.213, 21.261], [-10.487, -3.226, 21.261], [-9.678, -0.452, 21.261], [-16.154, -2.672, 21.261], [-7.249, -2.117, 21.261], [-13.725, -4.336, 21.261], [-18.582, -1.007, 21.261], [-16.963, -0.452, 23.591], [-14.535, -2.117, 23.591], [-13.725, 0.658, 23.591], [-12.106, -3.781, 23.591], [-11.297, -1.007, 23.591], [-10.487, 1.768, 23.591], [-8.868, -2.672, 23.591], [-8.059, 0.103, 23.591], [-5.63, -1.562, 23.591]]}, "notes_on_the_results": {"known_limit": "The work to part is the strained film's, while the metal's surface energy is the unstrained one. The contact angle, the cap on the work of adhesion and any interface energy therefore mix the two, and may be biased where the strain changes the film's area by over 5%, as it does in this cell. The size of that bias wasn't calculated. "}, "run_times": ["search of a film's placings with PET-MAD (108 atoms): 116 s on 16 vCPUs (AMD EPYC).", "r²SCAN+rVV10 relaxation of a slab, 5 runs (36 to 108 atoms): 45 to 463 s each on 16 vCPUs (AMD EPYC, Intel Xeon)."]}